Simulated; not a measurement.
{"formula": "Ba4CaPo5", "space_group": "R-3m", "property": "electric field gradients and quadrupole couplings", "method": {"name": "r²SCAN+rVV10", "program": "dft", "known_error": "In our tests on 74 crystals, 83 quadrupole couplings of various elements lay typically 10% from the measured ones, and within 25% four times in five, though small ones can be far off."}, "notes": ["The gradients are for atoms at rest. Vzz is the tensor's principal value of largest size. A coupling is the size of eQVzz/h, for the isotope's tabulated quadrupole moment Q (Stone, IAEA, INDC(NDS)-0833, 2021). A site's number counts its element's sites in the structure's order.", "Spin–orbit coupling is left out, which can move the gradients at and beside Po. In our tests it moved some heavy elements' by next to nothing, and Bi's in Bi₂Se₃ by over half.", "We haven't compared a gradient at Po1, Po2 and Po3 with measurement, so the known error doesn't cover it.", "The remaining notes are on the crystal's structure and ground state.", "Nearly all the compounds of Po from which the hull is built are copies of like elements' compounds, so a missing competing phase is likelier than usual.", "Without spin–orbit coupling, the gap in r²SCAN+rVV10 of a compound of Pb, Bi or Po can be far wider than the real one, as it is in PbTe and Bi₂Te₃.", "With spin–orbit coupling a gap in r²SCAN+rVV10 is usually too narrow, so it needn't be nearer the real one than the gap without."], "structure": {"cell": {"a": 4.962, "c": 60.881}, "sites": [["Ba", "6c", 0, 0, 0.2012], ["Ba", "6c", 0, 0, 0.3964], ["Ca", "3a", 0, 0, 0], ["Po", "3b", 0, 0, 0.5], ["Po", "6c", 0, 0, 0.0976], ["Po", "6c", 0, 0, 0.305]], "relaxed_in": "r²SCAN+rVV10", "starting_structure": "a guess, made by putting other elements into another crystal's structure, with its cell estimated from like compounds, by learned potentials and a fit to DFT's volumes"}, "values": {"sites": {"Ba1": {"Vzz_1e21_V_per_m2": -0.92, "asymmetry": 0.0, "Vzz_axis": "along c", "isotope": "137Ba", "quadrupole_coupling_size_MHz": 5.27, "highest_NQR_line_MHz": 2.64}, "Ba2": {"Vzz_1e21_V_per_m2": -0.4, "asymmetry": 0.0, "Vzz_axis": "along c", "isotope": "137Ba", "quadrupole_coupling_size_MHz": 2.29, "highest_NQR_line_MHz": 1.14}, "Ca": {"Vzz_1e21_V_per_m2": 0.56, "asymmetry": 0.0, "isotope": "43Ca", "quadrupole_coupling_size_MHz": 0.552, "highest_NQR_line_MHz": 0.118}, "Po1": {"Vzz_1e21_V_per_m2": 3.23, "asymmetry": 0.0}, "Po2": {"Vzz_1e21_V_per_m2": 3.03, "asymmetry": 0.0}, "Po3": {"Vzz_1e21_V_per_m2": -7.73, "asymmetry": 0.0}}}, "ground_state": {"method": "r²SCAN+rVV10", "program": "dft", "energy_above_hull_meV_per_atom": 15, "magnetic_order": "none"}, "run_times": {"this_property": ["r²SCAN+rVV10 single point with electric field gradients (10 atoms, 121 k-points): 51 s on 4 vCPUs (Intel Xeon)."]}}